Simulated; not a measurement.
{"formula": "Co4(C2O4)(PO4)2·2H2O", "space_group": "P2_1/c", "property": "magnetic ground state among collinear orders", "method": {"name": "r²SCAN+U+rVV10 (U = 2.3 eV on Co)", "program": "dft", "known_error": "On oxides and halides with a U in our tests, it told rightly whether a magnet has a net moment or is an antiferromagnet in 158 of 184, missed measured ordered moments by 0.3 μB on average, and gave an order to 10 of 11 that really have none. Its competing phases and elements may have used any of our builds. Put on one zero, their energies agreed within 0.13 meV per atom in nine of ten, but about one magnetic run in fifty ended in another state."}, "notes": ["The moments are spins alone, and a site's is that within a sphere whose radius is about 0.4 of its atom's shortest bond.", "A label such as Co1 counts that element's sites, in the structure's order.", "In our tests on oxides, the gap in r²SCAN with a U missed measured ones by 0.5 eV on average, and was about as often too wide as too narrow."], "caution": "Some of these results are doubtful; see the notes after them.", "values": {"magnetic_order": "antiferromagnetic", "kind_of_order_is_decided_in_this_method": true, "net_moment_μB_per_formula_unit": 0.0, "site_moments_μB": {"Co1": [2.6, -2.6], "Co2": [2.6, -2.6], "O3": [0.05, -0.05]}, "list_of_orders": [{"order": "the ground state's order (spins opposed in none of the Co1–Co2 pairs at 3.34 Å, all of the Co2–Co2 pairs at 3.72 Å, all of the Co1–Co2 pairs at 3.82 Å and all of the Co1–Co1 pairs at 4.84 Å)", "energy_meV_per_magnetic_atom": -7.5}, {"order": "spins opposed in none of the Co1–Co2 pairs at 3.34 Å, none of the Co2–Co2 pairs at 3.72 Å, all of the Co1–Co2 pairs at 3.82 Å and none of the Co1–Co1 pairs at 4.84 Å", "energy_meV_per_magnetic_atom": -6.2}, {"order": "spins opposed in half of the Co1–Co2 pairs at 3.34 Å, all of the Co2–Co2 pairs at 3.72 Å, half of the Co1–Co2 pairs at 3.82 Å and none of the Co1–Co1 pairs at 4.84 Å", "energy_meV_per_magnetic_atom": -6.1}, {"order": "spins opposed in all of the Co1–Co2 pairs at 3.34 Å, all of the Co2–Co2 pairs at 3.72 Å, all of the Co1–Co2 pairs at 3.82 Å and none of the Co1–Co1 pairs at 4.84 Å", "energy_meV_per_magnetic_atom": -6.1}, {"order": "parallel spins", "energy_meV_per_magnetic_atom": 0}]}, "structure": {"cell": {"a": 7.82, "b": 4.757, "c": 15.297, "beta": 115.85}, "sites": [["Co", "4e", 0.0678, 0.0322, 0.3604], ["Co", "4e", 0.3876, 0.5302, 0.3027], ["H", "4e", 0.1342, 0.7643, 0.0161], ["H", "4e", 0.2903, 0.5273, 0.035], ["C", "4e", 0.4322, 0.1239, 0.9926], ["P", "4e", 0.188, 0.5273, 0.6867], ["O", "4e", 0.0357, 0.6383, 0.5906], ["O", "4e", 0.1445, 0.6731, 0.7671], ["O", "4e", 0.1847, 0.2053, 0.6919], ["O", "4e", 0.211, 0.6684, 0.9879], ["O", "4e", 0.3316, 0.1996, 0.9058], ["O", "4e", 0.3879, 0.6404, 0.7092], ["O", "4e", 0.433, 0.2329, 0.0672]], "relaxed_in": "r²SCAN+U+rVV10 (U = 2.3 eV on Co)", "starting_structure": "a calculated one from the Materials Project"}, "ground_state": {"method": "r²SCAN+U+rVV10", "program": "dft", "energy_above_hull_meV_per_atom": 36}, "notes_on_the_results": {"notes": ["By their coarse meshes of k-points, the list's energies can be several meV off.", "Spins are parallel out to 3.34 Å, and opposed in all of the Co2–Co2 pairs at 3.72 Å and in all of the Co1–Co2 pairs at 3.82 Å. The spins form alternating (100) layers, 0.9 to 2.3 Å apart.", "This is the lowest state found from 54 collinear starts. The list's distances and energies, per Co, are from rougher runs with fewer k-points, on the structure relaxed from parallel spins. With the full k-points, and relaxed only where that promised a gain, this state lies 7.5 meV per Co below parallel spins. Relaxing this order promised next to no gain, so its structure is the one to which the parallel start relaxed. The list leaves out further states, from −6.0 up.", "The electrons with a U may settle in several states, and this is the lowest that a search found in this cell."]}}